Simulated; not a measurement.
{"formula": "Sr2PdPt3As4", "space_group": "P-4m2", "property": "band gap", "method": {"name": "HSE06, without phonons or spin–orbit coupling", "program": "dft", "known_error": "In our tests HSE06 closed several narrow gaps, of up to 0.3 eV, and an optical one of 0.75 eV. A zero can also be false where the real crystal has a lower symmetry."}, "values": {"band_gap_eV": 0.0, "band_gap_with_spin_orbit_eV": null}, "structure": {"cell": {"a": 4.488, "c": 9.931}, "sites": [["Sr", "2g", 0, 0.5, 0.2507], ["Pd", "1a", 0, 0, 0], ["Pt", "1b", 0.5, 0.5, 0], ["Pt", "2g", 0, 0.5, 0.6176], ["As", "1c", 0.5, 0.5, 0.5], ["As", "1d", 0, 0, 0.5], ["As", "2g", 0, 0.5, 0.8699]], "relaxed_in": "r²SCAN", "starting_structure": "a calculated one from the Alexandria database"}, "ground_state": {"method": "r²SCAN", "program": "dft", "energy_above_hull_meV_per_atom": 54, "band_gap_eV": 0.0, "band_gap_with_spin_orbit_eV": 0.0, "magnetic_order": "none"}, "notes_on_the_results": {"notes": ["HSE06 with spin–orbit coupling wasn't run, since so plain a metal would have no gap with it either."]}, "run_times": {"this_property": ["HSE06 single point with band energies (10 atoms, 72 k-points, bands at 4 k-points): 31 s on 16 vCPUs (AMD EPYC)."]}}